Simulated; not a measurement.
{"formula": "LiTaO3", "space_group": "Pnma", "property": "point defect", "of": {"defect": "Li vacancy"}, "method": {"name": "r²SCAN supercell at one k-point, searched from several starting structures in PBEsol, corrected for its size, and set against HSE06's band edges", "program": "VASP 6.6.1, with our DFT code for the band edges and the permittivity, and pydefect 0.10.1 for the correction", "known_error": "This sort of defect wasn't checked systematically, but donors' levels deeper than 0.1 eV were 0.4 eV from measured ones on average, and anion vacancies' 0.6 eV, and localised holes were up to 0.8 eV too deep; formation energies were 0.5 eV off for Schottky and Frenkel pairs, nearly all in halides, and a like calculation of neutral oxygen vacancies was 0.8 eV off."}, "notes": ["Charges from +1 to −1 were calculated, in a supercell of 80 atoms whose images lie 9.9 Å apart. There, at one mean-value k-point, away from Γ, VASP relaxed eight defect structures with PBEsol, and then, with r²SCAN, the best at each charge that the defect held. A relaxation stops, often at its first step in the second functional, once it is predicted to gain under 4 meV more in the first or 8 meV in the second, and that gain is counted. One that runs out of steps may have up to 50 meV left. The size correction (after Kumagai and Oba) uses a static permittivity of 19 to 76 by axis.", "Only the nearest neighbours are listed, so longer bonds may be left out. In such a compound of Ta, HSE06's gap may be too wide as well as too narrow, and the levels' depths err with it. The edges' error also passes into the formation energies of charged states, and of those with a shallow or localised carrier.", "The remaining notes are on the crystal's structure and ground state.", "In a wide-gap oxide of Ti, V, Nb, Ta, Mo or W, the gap in r²SCAN is typically 0 to 15% below the measured edge of absorption, by our tests."], "caution": "Some of these results are doubtful; see the notes after them.", "structure": {"cell": {"a": 5.076, "b": 8.499, "c": 4.702}, "sites": [["Li", "4a", 0, 0, 0], ["Ta", "4c", 0.0564, 0.25, 0.4431], ["O", "4c", 0.3917, 0.25, 0.6924], ["O", "8d", 0.2022, 0.6023, 0.7068]], "relaxed_in": "r²SCAN", "starting_structure": "a calculated one from the Materials Project"}, "values": {"host_band_gap_eV": 4.24, "stable_charges": [1, 0, -1], "further_charges_may_be_stable": true, "transition_levels": [{"charges": "+1/0", "above_valence_band_eV": null, "below_conduction_band_eV": null}, {"charges": "0/-1", "above_valence_band_eV": null, "below_conduction_band_eV": null}], "formation_energy_with_fermi_level_at_valence_band_top_eV": {"+1": 2.04, "0": null, "-1": 3.03}, "formation_energy_with_fermi_level_in_mid_gap_eV": 0.91, "growth_for_these_energies": {"favours_the_defect": "most", "chemical_potentials_from_elements_at_0_K_eV": {"Li": -3.02}, "in_equilibrium_with": ["the phases into which the crystal would decompose, in its place", "O₂ gas at 1000 K and 1 bar", "solid Li₃TaO₄ from the Materials Project", "solid LiTa₃O₈ from the Materials Project"]}, "opposite_growth": {"chemical_potentials_from_elements_at_0_K_eV": {"Li": -1.47}, "in_equilibrium_with": ["the phases into which the crystal would decompose, in its place", "solid Li₃TaO₄ from the Materials Project", "solid LiTa₃O₈ from the Materials Project", "solid LiTaO₂ (structure by analogy)"], "adds_to_formation_energy_eV": 1.55}, "unpaired_electrons": {"+1": 0, "0": 1, "-1": 0}}, "ground_state": {"method": "r²SCAN", "program": "our DFT code", "energy_above_hull_meV_per_atom": 111, "magnetic_order": "none"}, "notes_on_the_results": {"notes": ["Aligned by the mean electrostatic potential, HSE06's valence-band top lies 0.76 eV below r²SCAN's, and its conduction-band bottom 0.32 eV above r²SCAN's, whose gap is 3.16 eV with the supercell's settings. These values leave out spin–orbit coupling, which hardly changes the ground state's gap. Unless it is said below, a deep level stays put while those edges move, so its depth changes by that edge's shift.", "The charges' crossing (+1/−1) lies 0.49 eV above the valence-band top.", "At a charge of −1, its 4 nearest O (at first 1.93 to 2.00 Å away) move about 0.05 Å outwards. At a charge of +1, one O atom nearby moves 1.0 Å, and then has 1 O at 1.50 Å. At a charge of 0 the defect has the localised hole. 63% of its orbital is on one O, with 17% in all on two more O nearby. The first O's 2 bonds to Ta, of 1.90 to 2.04 Å, lengthen by between 0.08 and 0.12 Å, and its bond to Li, of 2.07 Å, lengthens by 0.21 Å.", "Lower forms of this crystal don't count as competing phases. So where a listed phase is only such a form with defects in it, as judged by its atoms' distances to their neighbours, its energy is raised by this crystal's height above that form. These energies put the crystal 73 meV per atom above its competing phases of other formulas, so it is taken as level with them, which narrows the chemical potentials' range or fixes them.", "The following capture's numbers are only for information, and aren't settled, since the energy of one of its two charges isn't. At a charge of 0 the defect can capture an electron from the conduction-band bottom, which frees 3.53 eV. The atoms then move, by 2.9 amu^½ Å in mass-weighted distance, and give 1.13 eV to phonons, so the emission peaks at 2.40 eV. Of that relaxation, 0.38 eV is the correction for the cell's size, mostly for the ions' polarisation beyond it. The motion and its forces are only those within the cell. By the forces that set off that motion, the phonons' mean energy is 54 meV, and so the Huang–Rhys factor is 21. That makes the band 0.58 eV wide at half its height in the cold, and 0.66 eV at 300 K. The two states' parabolas cross 1.3 eV up, which is the classical barrier to capture without light. Any error in HSE06's gap passes into these energies.", "With the Fermi level at the valence-band top, Ta on Li's site and a distant vacancy of Ta together cost 4.2 eV less, so there this vacancy may turn into such a pair. A hole traps itself beside it by 0.71 eV, and in the perfect crystal by 0.63 eV, so the defect hardly binds it, and the energy and levels at a charge of 0 aren't counted.", "These numbers aren't settled, and are only for information. With the Fermi level at the valence-band top, the formation energy came out at 2.32 eV at a charge of 0. A localised carrier's energy is from an orbital of the distorted cell without it, and moves with its band edge from r²SCAN to HSE06. Counted from the valence-band top, the runs put the level (+1/0) at 0.28 eV and the level (0/−1) at 0.71 eV.", "O₂ is taken as no richer than at 1000 K and 1 bar, and all else is at 0 K. With the Fermi level less than 1.21 eV below the conduction-band bottom its energy is below zero, so it would form until it had pushed the Fermi level back. No growth is in equilibrium with so unstable a crystal. Its own atoms' chemical potentials are on average 0.07 eV higher than those that are used, and one element's may be many times that, which would shift the formation energies, but not the levels.", "The remaining notes are on the crystal's structure and ground state.", "The crystal lies 111 meV per atom above another structure of this formula, a measured one (COD 2101846) in space group R3c."]}, "run_times": {"this_property": ["Our DFT code, r²SCAN single point (20 atoms, 48 k-points): 11 s on 4 vCPUs (AMD EPYC).", "Our DFT code, HSE06 single point (20 atoms, 32 k-points): 26 s on 16 vCPUs (AMD EPYC).", "Our DFT code, r²SCAN single point with band energies (20 atoms, 108 k-points, bands at 4 k-points): 16 s on 4 vCPUs (Intel Xeon Platinum 8488C).", "Our DFT code, r²SCAN DFPT Γ-point phonons, permittivity and Born charges with their ground state (20 atoms, 48 k-points, 192-point k-mesh for the field's response in a reduced basis): 4.0 min on 16 vCPUs (AMD EPYC).", "pydefect, finite-size charge corrections, 15 runs: 2 to 3 s each on 4 vCPUs, summing to 32 s.", "Its runs, timed or not, include those on the perfect crystal, and any on an element, but not those behind its hull of competing phases."]}}